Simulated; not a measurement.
{"formula": "Sc2Ru2Ga", "space_group": "P4/mbm", "property": "plasma frequency and Fermi velocity", "method": {"name": "r²SCAN", "program": "The DFT code and BoltzTraP2 26.3.1", "known_error": "In our tests on 28 metals, its plasma frequencies missed the measured ones by 13% in the median and were mostly too high, most of all in the magnets Fe and FeSn, at 1.7 and 2.6 times the measured."}, "notes": ["BoltzTraP2 interpolated the bands from 130 irreducible k-points. The sums over the Fermi surface are at 300 K, without spin–orbit coupling. The plasma frequency is Drude's, unscreened. All electrons are taken to have one mean free path λ, which isn't calculated. Correlations that make electrons heavier are left out."], "values": {"plasma_frequency_eV": 3.15, "rms_fermi_velocity_1e5_m_per_s": 4.23, "resistivity_times_mean_free_path_1e-16_ohm_m2": 22.2, "lowest_plasma_frequency_eV": 2.27, "highest_plasma_frequency_eV": 4.41, "resistivity_times_mean_free_path_along_best_axis_1e-16_ohm_m2": 11.7, "resistivity_times_mean_free_path_along_worst_axis_1e-16_ohm_m2": 40.0}, "structure": {"cell": {"a": 6.564, "c": 3.992}, "sites": [["Sc", "4g", 0.1717, 0.6717, 0], ["Ru", "4h", 0.3579, 0.8579, 0.5], ["Ga", "2b", 0, 0, 0.5]], "relaxed_in": "r²SCAN", "starting_structure": "a calculated one from the Alexandria database"}, "ground_state": {"method": "r²SCAN", "program": "dft", "energy_above_hull_meV_per_atom": 75, "magnetic_order": "none"}, "notes_on_the_results": {"notes": ["The plasma frequency is 2.27 eV in the ab plane and 4.41 along c, with a root mean square of 3.15. On their own k-mesh, these sums have 0.36 states per eV and atom at the Fermi level.", "The resistivity times λ is 40.0 × 10⁻¹⁶ Ω m² in the ab plane and 11.7 along c, with a harmonic mean of 22.2."]}, "run_times": {"this_property": ["r²SCAN single point with band energies (10 atoms, 250 k-points, bands at 54 k-points): 17 s on 4 vCPUs (Intel Xeon).", "r²SCAN single point with band energies, 2 runs (10 atoms, 250 k-points): 6 s (bands at 130 k-points) and 12 s (bands at 320 k-points) on 16 vCPUs.", "BoltzTraP2, band interpolation and Boltzmann transport, 2 runs (10 atoms, 7 bands): 2 s (54 irreducible k-points) and 3 s (130 irreducible k-points) on 4 vCPUs (Intel Xeon).", "Together these used 6.3 vCPU-minutes."]}}